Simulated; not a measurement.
{"formula": "CuAlOSe", "space_group": "P4/nmm", "property": "relaxed structure and formation energy", "method": {"name": "r²SCAN", "program": "dft", "known_error": "On compounds other than oxides and halides in our tests, it missed measured formation enthalpies by 0.06 eV per atom and volumes by 1.6% on average. Its competing phases and elements may have used any of our builds. Put on one zero, their energies agreed within 0.13 meV per atom in nine of ten, but about one magnetic run in fifty ended in another state."}, "notes": ["A learned potential took the relaxation's first steps, and DFT finished it. No distortion of lower symmetry was looked for, except any that an order of spins or orbitals brings, so the crystal may be unstable against one.", "The hull is built from a list of measured and predicted phases of these elements, in the same method. Most of those were relaxed by a learned potential and then loosely by DFT, which in a few left the potential's cell as it was.", "In our tests the cohesive energies of 22 transition metals missed by 0.4 eV per atom on average, and a compound carries its elements' errors in proportion.", "The states at the Fermi level are averaged over about 0.1 eV.", "Our list of phases has no other structure of this formula, so none was compared.", "r²SCAN puts Cu's and Ag's filled d levels too high, so such a compound's gap is typically 0.6 to 1.1 eV too narrow, and can close."], "structure": {"origin_choice": 2, "cell": {"a": 3.521, "c": 8.746}, "sites": [["Cu", "2a", 0.75, 0.25, 0], ["Al", "2c", 0.25, 0.25, 0.4087], ["O", "2b", 0.75, 0.25, 0.5], ["Se", "2c", 0.25, 0.25, 0.7985]], "relaxed_in": "r²SCAN", "before_relaxation": {"source": "a calculated one from the Open Quantum Materials Database", "space_group": "P4/nmm", "origin_choice": 2, "cell": {"a": 3.531, "c": 8.675}, "sites": [["Cu", "2a", 0.75, 0.25, 0], ["Al", "2c", 0.25, 0.25, 0.4059], ["O", "2b", 0.75, 0.25, 0.5], ["Se", "2c", 0.25, 0.25, 0.798]]}}, "values": {"formation_energy_eV_per_atom": -1.222, "energy_above_hull_meV_per_atom": 447, "cohesive_energy_eV_per_atom": 4.44, "band_gap_eV": 0.0, "states_at_fermi_level_per_eV_per_atom": 0.22, "unenhanced_sommerfeld_coefficient_mJ_per_K2_per_mol_of_atoms": 0.53, "density_g_per_cm3": 5.68, "volume_Å3_per_atom": 13.56, "magnetic_order": "none", "dimensions_of_bonding": 3, "is_polar": false, "nearest_neighbours_Å": {"Al–O": 1.93, "Cu–Cu": 2.49, "Cu–Se": 2.49}, "neighbours": {"Cu": "4 Cu at 2.49 Å and 4 Se at 2.49 Å [CuSe₄ tetrahedron, angles 90 to 120°]", "Al": "4 O at 1.93 Å, 4 Al at 2.96 Å and 4 Se at 3.08 Å [1 more Se at 3.41 Å]", "O": "4 Al at 1.93 Å", "Se": "4 Cu at 2.49 Å and 4 Al at 3.08 Å"}, "shortest_distances_of_other_pairs_Å": {"Cu–Al": 3.98}, "lowest_mixture_of_other_formulas": [{"formula": "Al2O3", "space_group": "R-3c", "share_of_atoms": 0.417, "formation_energy_eV_per_atom": -3.308, "structure_is_from": "the Materials Project"}, {"formula": "CuAlSe2", "space_group": "I-42d", "share_of_atoms": 0.333, "formation_energy_eV_per_atom": -0.753, "structure_is_from": "the Materials Project"}, {"formula": "Cu3Se2", "space_group": "P-42_1m", "share_of_atoms": 0.208, "formation_energy_eV_per_atom": -0.191, "structure_is_from": "the Materials Project"}, {"formula": "Cu", "share_of_atoms": 0.042}], "energy_above_that_mixture_meV_per_atom": 447}, "notes_on_the_results": {"notes": ["Through its 4 Se, Cu shares edges with 4 Cu and 4 Al, and corners with 4 Cu (Cu–Se–Cu 90°) and 8 Al. Through its 4 O and 4 Se, Al shares faces with 4 Al, edges with 4 Cu and 4 Al, and corners with 8 Cu and 4 Al.", "The strongest bonds, judged by their lengths, form layers, but the longer bonds between those, of which the shortest is Al–Se at 3.08 Å, add up to enough for the network to count as three-dimensional.", "The formation energy is relative to fcc Cu, fcc Al, O₂ molecules and trigonal Se.", "No lower state came from starting with parallel spins.", "It has no gap, as the valence and conduction bands overlap, by at least 0.45 eV."]}, "run_times": {"relaxation_and_ground_state": ["The learned potential PET-MAD, first guess at the structure, which DFT may not use (8 atoms): 14 s on 4 vCPUs (AMD EPYC).", "r²SCAN single point, 4 runs (8 atoms): from 7 s (100 k-points, spin-polarised) to 11 s (294 k-points, spin-polarised, light settings) on 4 vCPUs (AMD EPYC), summing to 32 s.", "r²SCAN relaxation (8 atoms, 384 k-points, 7 steps): 9 s on 4 vCPUs (AMD EPYC 9R45).", "r²SCAN relaxation (8 atoms, 784 k-points, 4 steps): 8 s on 16 vCPUs (Intel Xeon).", "r²SCAN single point with band energies, 4 runs (8 atoms, 384 k-points): from 7 s (bands at 6 k-points) to 25 s (bands at 613 k-points) on 4 vCPUs, summing to 57 s.", "Together these used 9.6 vCPU-minutes."]}}